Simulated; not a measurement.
{"formula": "V2H", "space_group": "C2/m", "property": "orbital make-up of the electronic states", "method": {"name": "r²SCAN, with Löwdin's projections of the states", "program": "our DFT code", "known_error": "In our tests on 61 crystals, our DFT code and VASP agreed within 0.05 eV on a centre and 1 point on a share nine times in ten, but another choice of orbitals often changes a share by 10 to 60% of itself, and typically moves a centre by 0.1 eV, or by 0.3 for an early metal's d and 0.7 for a metal's p."}, "notes": ["Our DFT code projects the states on free atoms' orbitals, made orthogonal by Löwdin's method, and our own script averages over energy, so counts and shares are approximate.", "A shell's centre is the mean energy of the middle 80% of its filled states, over all its element's atoms, and its marks are the means around their 10% and 90% points. Its count includes its share of the bonds, so a formally empty shell has one too.", "Energies are from the Fermi level, and states are counted down to −12 eV, or −17 for V 3d. A shell may have gaps between its marks, so its centre is a mean and needn't be a level. Weight in a distant band can pull a mark far out, and the centre too.", "Densities of states are of both spins, and are converged to about 5%, except beside narrow peaks and in dips. Those at the Fermi level are averaged over about 0.1 eV, so beside a steep edge they take in its tail.", "The rest of the states lies in shells that aren't named, such as most elements' outer s, or in no orbital, as between the atoms. Most metals' empty p shells aren't projected on, so their neighbours' counts and shares take in part of that weight.", "The remaining notes are on the crystal's structure and ground state.", "A real form can lie above another if it is made at high pressure or temperature. DFT can also misrank two forms, as r²SCAN puts rutile above anatase, and hcp Co above bcc."], "caution": "The crystal's structure or ground state is in some doubt; see the notes after the results.", "structure": {"cell": {"a": 4.423, "b": 2.934, "c": 4.424, "beta": 97.23}, "sites": [["V", "4i", 0.2698, 0, 0.7329], ["H", "2a", 0, 0, 0]], "relaxed_in": "r²SCAN", "starting_structure": "a calculated one from the Materials Project"}, "values": {"filled_shells": {"V 3d": {"electrons_per_atom": 4.0, "centre_eV": -1.5, "lower_mark_eV": -4.0, "upper_mark_eV": -0.3}, "H 1s": {"electrons_per_atom": 1.2, "centre_eV": -7.18, "lower_mark_eV": -8.7, "upper_mark_eV": -3.5}}, "states_at_the_fermi_level_per_eV_per_atom": 0.71, "mean_states_per_eV_per_atom_in_ranges_from_the_fermi_level": {"−1.5 to 0 eV": 1.05, "−0.3 to 0 eV": 0.83, "0 to 0.3 eV": 0.57, "0 to 1.5 eV": 0.64}, "shares_at_the_fermi_level_percent": {"V 3d": 92, "the rest": 8}, "states_at_the_fermi_level_per_eV_per_atom_of_its_element": {"V 3d": 0.98, "H 1s": 0.008}}, "ground_state": {"method": "r²SCAN", "program": "our DFT code", "energy_above_hull_meV_per_atom": 9, "magnetic_order": "none"}, "notes_on_the_results": {"notes": ["Within 1.5 eV of the Fermi level the density of states, per eV and atom and averaged over about 0.1 eV, is highest (1.25) at the upper end of that range. Within 1.5 eV of the Fermi level it is lowest (0.29) at +0.50 eV.", "The remaining notes are on the crystal's structure and ground state.", "The crystal lies 9 meV per atom above another structure of this formula, one built by analogy with a form of Ta₂H, in space group C222."]}, "run_times": {"this_property": ["Our DFT code, r²SCAN single point with density of states (3 atoms, 1,568 k-points, 10,935-point k-mesh for the density of states): 9 s on 16 vCPUs (AMD EPYC)."]}}